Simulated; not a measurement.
{"formula": "Ba3Zn3(TeO6)(PO4)2", "space_group": "P321", "property": "surface energy and band edges", "of": {"face": "(3 1 -4 0)", "terminations": ["BaO (out of Ba2ZnO7P), with Zn (out of ZnO) at 0.82 Å, O (out of ZnO2) at 1.21 Å, OP at 1.38 Å, O at 1.69 Å, Ba (out of BaO) at 1.84 Å, BaO4 (out of Ba2ZnO7P) at 2.09 Å, Te at 2.73 Å, ZnO at 2.84 Å, O at 3.09 Å, ZnO (out of ZnO2) at 3.23 Å and OP at 3.41 Å beneath it as cut", "O (out of ZnO2), with BaZnO3P (out of Ba2ZnO7P) at 1.13 Å, O (out of BaO) at 1.41 Å, ZnO (out of ZnO2) at 2.07 Å, O at 2.22 Å, O (out of ZnO) at 2.49 Å, Te at 2.58 Å, BaZnO6P (out of Ba2ZnO7P) at 3.17 Å and BaO at 3.46 Å beneath it as cut"]}, "method": {"name": "r²SCAN on a slab", "program": "dft"}, "notes": ["The cut isn't flat, but goes round some atoms.", "The cut breaks 12.3 Ba–O (2.65 to 2.99 Å) and 4.9 Zn–O (2.04 Å) bonds per nm², for the two new faces together.", "The slab's two sides differ, so its energy and stress are their means, and any pair of numbers is in the order of the terminations.", "The slab is bare and stoichiometric. A learned potential (PET-OMat) chose its cut.", "The values leave out spin–orbit coupling.", "The remaining notes are on the crystal's structure and ground state.", "The gap in r²SCAN is typically 20 to 30% too narrow, by our tests."], "caution": "Some of these results are doubtful; see the notes after them.", "values": {"mean_surface_energy_J_per_m2": null, "ionisation_energy_eV": null, "electron_affinity_eV": null}, "structure": {"cell": {"a": 8.486, "c": 5.294}, "sites": [["Ba", "3e", 0.438, 0, 0], ["Zn", "3f", 0.7657, 0, 0.5], ["P", "2d", "1/3", "2/3", 0.535], ["Te", "1a", 0, 0, 0], ["O", "2d", "1/3", "2/3", 0.2463], ["O", "6g", 0.0982, 0.2164, 0.207], ["O", "6g", 0.1879, 0.7069, 0.645]], "relaxed_in": "r²SCAN", "starting_structure": "a measured one from the Crystallography Open Database", "slab": {"atoms": 207, "thickness_A": 18.3, "surface_cell": {"a": 5.29, "b": 30.6, "gamma": 90.0}}}, "ground_state": {"method": "r²SCAN", "program": "dft", "energy_above_hull_meV_per_atom": 0, "magnetic_order": "none"}, "notes_on_the_results": {"notes": ["As cut, the slab has an electric field inside, from a polar cut or from charge that passes between its sides, and it wasn't relaxed. Another termination of this face needn't have one. Such a field tilts a slab's levels, and makes its energy depend on its thickness. So its figures are unreliable, and none is given as a value."], "on_the_method": {"known_error": "None applies, since it gives no value."}}, "run_times": {"this_property": ["The learned potential PET-OMat, first guess at the structure, which DFT may not use (23 atoms): 15 s on 4 vCPUs (AMD EPYC).", "The learned potential PET-OMat, screening and relaxations of candidate slabs, 6 runs: from 10 s (at most 128 atoms) to 8.2 min (at most 128 atoms, 13 faces) on 16 vCPUs, summing to 22 min.", "r²SCAN relaxation in a fixed cell, 2 runs (8 k-points, cell with vacuum): 34 s (46 atoms, 6 steps) and 47 s (69 atoms, 5 steps) on 16 vCPUs (AMD EPYC).", "r²SCAN single point, 12 runs: from 23 s (46 atoms, 12 k-points, cell with vacuum) to 24 min (207 atoms, 22 k-points, cell with vacuum) on 16 vCPUs (AMD EPYC), summing to 64 min.", "r²SCAN single point, 6 runs: from 27 s (23 atoms, 36 k-points) to 44 s (46 atoms, 6 k-points, cell with vacuum) on 4 vCPUs (AMD EPYC), summing to 3.4 min.", "r²SCAN single point with band energies (69 atoms, 12 k-points, bands at 22 k-points, cell with vacuum): 79 s on 16 vCPUs (AMD EPYC).", "r²SCAN single point with band energies, 2 runs (23 atoms, bands at 1 k-point): 14 s (18 k-points) and 16 s (36 k-points) on 4 vCPUs (AMD EPYC).", "HSE06 single point with band energies (23 atoms, 18 k-points, bands at 1 k-point): 20 s on 16 vCPUs (AMD EPYC).", "HSE06 single point (46 atoms, 6 k-points, cell with vacuum): 72 s on 16 vCPUs (AMD EPYC).", "Together these used 24 vCPU-hours.", "These runs were for 5 cuts of its faces together."]}}